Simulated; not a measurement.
{"formula": "Tl3TaS4", "space_group": "I-43m", "property": "relaxed structure and ground state", "method": {"name": "BLYP", "program": "dft", "in_general": "The crystal is relaxed with density functional theory in a plane-wave PAW code, using BLYP, a GGA functional, with spin. DFT starts from a learned potential's guess (PET-MAD or PET-OMat) where that lies near the starting structure, and from the starting structure too where the guess goes far. A few collinear magnetic orders are tried wherever a moment survives, and the relaxation keeps the starting symmetry unless such an order lowers it. All this is at 0 K, for perfectly ordered crystals, without zero-point energy, spin–orbit coupling, a Hubbard U or long-range dispersion forces.", "caveats": ["Spin–orbit coupling, which is left out, may narrow this gap. In our tests on 202 insulators with thallium, pooled over methods from PBE and r²SCAN to hybrids and G₀W₀, it took 0.15 eV off the gap in the median, and up to 1.0."]}, "values": {"volume_Å3_per_atom": 33.25, "density_g_per_cm3": 5.76, "formation_energy_eV_per_atom": -0.833, "band_gap_eV": 2.39, "least_direct_gap_eV": 2.39, "magnetic_order": "none"}, "structure": {"cell": {"a": 8.102}, "sites": [["Tl", "6b", 0, 0.5, 0.5], ["Ta", "2a", 0, 0, 0], ["S", "8c", 0.1645, 0.1645, 0.1645]], "relaxed_in": "BLYP", "starting_structure": "a measured one from the Crystallography Open Database", "before_relaxation": {"space_group": "I-43m", "cell": {"a": 7.67}, "sites": [["Tl", "6b", 0, 0.5, 0.5], ["Ta", "2a", 0, 0, 0], ["S", "8c", 0.18, 0.18, 0.18]]}}, "measured": ["Measured at an unlisted temperature: a = 7.670 Å (Crevecoeur, Acta Crystallographica 17, 757, 1964; COD 2310548). The relaxed volume is 17.9% larger. In the measured cell, the relaxed fractional coordinates put every atom within 0.21 Å of its measured place."], "notes_on_the_results": {"notes": ["Relaxed Tl₃TaS₄: space group I-43m, 8 atoms in the primitive cell, 33.25 Å³ per atom, 5.76 g/cm³", "Neighbours: Tl has 4 S at 3.31 Å [TlS₄, with angles of 69 and 132°]. Ta has 4 S at 2.31 Å [TaS₄ tetrahedron]. S has 1 Ta at 2.31 Å and 3 Tl at 3.31 Å.", "Formation energy: −0.833 eV per atom, from hcp Tl (space group P6_3/mmc), bcc Ta (space group Im-3m) and orthorhombic S₈ (space group Fddd).", "Magnetism: no moments survive from a start with parallel spins.", "Band gap (BLYP): 2.39 eV, direct, at H. Spin–orbit coupling, which is left out, may narrow this gap. In our tests on 202 insulators with thallium, pooled over methods from PBE and r²SCAN to hybrids and G₀W₀, it took 0.15 eV off the gap in the median, and up to 1.0."]}, "run_times": {"this_calculation": ["BLYP single point (8 atoms, 4×4×4 k-mesh, spin-polarised): 5 s on 4 vCPUs (AMD EPYC).", "BLYP relaxation, 2 runs (8 atoms): 7 s (6×6×6 k-mesh, 2 steps) and 10 s (4×4×4 k-mesh, 6 steps) on 4 vCPUs (AMD EPYC).", "BLYP single point with band energies, 2 runs (8 atoms, 32 k-points): 4 s (bands at 2 k-points) and 6 s (bands at 19 k-points) on 4 vCPUs (AMD EPYC).", "Together these used 2.1 vCPU-minutes."]}}